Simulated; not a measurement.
{"formula": "TiCu2Zn4", "space_group": "Cmmm", "property": "electric field gradients and quadrupole couplings", "method": {"name": "r²SCAN", "program": "dft", "known_error": "In our tests on 74 crystals, none a known magnet or with a U, 83 quadrupole couplings lay typically 10% from the measured ones, but small ones can be far off, and in four salts with nearly degenerate d orbitals Fe's Mössbauer splittings were mostly 1.6 to 3 times too large."}, "notes": ["The gradients are for atoms at rest. Vzz is the tensor's principal value of largest size. A coupling is the size of eQVzz/h, for the isotope's tabulated quadrupole moment Q (Stone, IAEA, INDC(NDS)-0833, 2021). A site's number counts its element's sites in the structure's order.", "The remaining notes are on the crystal's structure and ground state.", "r²SCAN can give a metal moments that are too large, or that the real one lacks, and can choose the wrong order."], "caution": "Some of these results are doubtful; see the notes after them.", "structure": {"cell": {"a": 4.208, "b": 16.517, "c": 2.745}, "sites": [["Ti", "2a", 0, 0, 0], ["Cu", "4j", 0, 0.4284, 0.5], ["Zn", "4i", 0, 0.2976, 0], ["Zn", "4j", 0, 0.151, 0.5]], "relaxed_in": "r²SCAN", "starting_structure": "a calculated one from the Alexandria database"}, "values": {"sites": {"Ti": {"Vzz_1e21_V_per_m2": -4.58, "asymmetry": 0.7, "isotope": "49Ti", "quadrupole_coupling_size_MHz": 27.3, "highest_NQR_line_MHz": 5.55}, "Cu": {"Vzz_1e21_V_per_m2": 2.35, "asymmetry": 0.53, "Vzz_axis": "along c", "isotope": "63Cu", "quadrupole_coupling_size_MHz": 12.5, "highest_NQR_line_MHz": 6.53}, "Zn1": {"Vzz_1e21_V_per_m2": -1.83, "asymmetry": 0.65, "isotope": "67Zn", "quadrupole_coupling_size_MHz": 5.41, "highest_NQR_line_MHz": 1.52}, "Zn2": {"Vzz_1e21_V_per_m2": 3.43, "asymmetry": 0.15, "isotope": "67Zn", "quadrupole_coupling_size_MHz": 10.1, "highest_NQR_line_MHz": 3.02}}}, "ground_state": {"method": "r²SCAN", "program": "dft", "energy_above_hull_meV_per_atom": 94, "magnetic_order": "antiferromagnetic"}, "notes_on_the_results": {"notes": ["By Löwdin's projections, Cu's d orbitals hold 9.75 electrons, and dxy + dx²−y² − (dxz + dyz)/2 − dz² is −0.03, with z along the axis of Vzz. These counts move charge from anions to cations, so they compare only between sites with like neighbours, and to about 0.03 electron. A positive imbalance makes Vzz more positive, but uneven p orbitals, which aren't counted, often outweigh it.", "At Ti, Zn1 and Zn2, a coarser mesh of k-points may change the gradient by up to a quarter, or by 0.04 × 10²¹ V/m² where it is small.", "The gradients are those of the magnetic state, whose order, uneven filling of the orbitals or slight distortion can give a site a gradient or an asymmetry that the structure's symmetry forbids. Where it makes a site's atoms differ, the largest is given. Vzz runs from +2.25 to +2.35 at Cu. An NQR line leaves out the hyperfine field of that order, which would split it.", "The remaining notes are on the crystal's structure and ground state.", "In its magnetic order, a distortion shifts atoms by up to 0.03 Å, which is averaged out in the structure that is given."]}, "run_times": {"this_property": ["r²SCAN single point with electric field gradients, 2 runs (28 atoms, spin-polarised): 2.3 min (144 k-points) and 2.6 min (288 k-points) on 16 vCPUs (AMD EPYC).", "r²SCAN single point (28 atoms, 288 k-points, spin-polarised): 3.2 min on 16 vCPUs (AMD EPYC).", "Together these used 2.2 vCPU-hours."]}}